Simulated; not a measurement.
{"formula": "C10H20O2", "space_group": "P2_1", "property": "electric field gradients and quadrupole couplings", "method": {"name": "r²SCAN+rVV10", "program": "dft", "known_error": "In our tests on 74 crystals, 83 quadrupole couplings of various elements lay typically 10% from the measured ones, and within 25% four times in five, though small ones can be far off."}, "notes": ["The gradients are for atoms at rest. Vzz is the tensor's principal value of largest size. A coupling is the size of eQVzz/h, for the isotope's tabulated quadrupole moment Q (Stone, IAEA, INDC(NDS)-0833, 2021). A site's number counts its element's sites in the structure's order.", "Our tests had no ²H. Where water or a CH₃, NH₃ or NH₄ group turns, a measured coupling is an average, and can be far smaller.", "The remaining notes are on the crystal's structure and ground state.", "In a crystal of molecules, the gap in r²SCAN+rVV10 was typically 35 to 45% narrower than by G₀W₀ in our tests."], "caution": "Some of these results are doubtful; see the notes after them.", "structure": {"cell": {"a": 9.061, "b": 6.037, "c": 9.828, "beta": 114.44}, "sites": [["C", "2a", 0.0145, 0, 0.1498], ["C", "2a", 0.1856, 0.0778, 0.2447], ["C", "2a", 0.1852, 0.8217, 0.5853], ["C", "2a", 0.1956, 0.3028, 0.3201], ["C", "2a", 0.2454, 0.1521, 0.7506], ["C", "2a", 0.2926, 0.1143, 0.1604], ["C", "2a", 0.3164, 0.9861, 0.6772], ["C", "2a", 0.3716, 0.3804, 0.3656], ["C", "2a", 0.4403, 0.2365, 0.274], ["C", "2a", 0.4673, 0.8741, 0.7943], ["H", "2a", 0.0147, 0.8377, 0.1009], ["H", "2a", 0.0484, 0.6161, 0.9414], ["H", "2a", 0.0578, 0.4859, 0.7852], ["H", "2a", 0.08, 0.9103, 0.5049], ["H", "2a", 0.1108, 0.4172, 0.2381], ["H", "2a", 0.1393, 0.2313, 0.6643], ["H", "2a", 0.1444, 0.7246, 0.6572], ["H", "2a", 0.161, 0.2949, 0.4142], ["H", "2a", 0.2049, 0.0652, 0.8271], ["H", "2a", 0.2264, 0.7068, 0.5225], ["H", "2a", 0.2287, 0.2213, 0.0634], ["H", "2a", 0.2458, 0.9543, 0.3326], ["H", "2a", 0.3247, 0.9611, 0.1197], ["H", "2a", 0.3555, 0.08, 0.6024], ["H", "2a", 0.3761, 0.5567, 0.3413], ["H", "2a", 0.384, 0.6026, 0.8546], ["H", "2a", 0.4333, 0.2714, 0.9263], ["H", "2a", 0.4445, 0.3597, 0.4854], ["H", "2a", 0.4502, 0.5041, 0.1378], ["H", "2a", 0.4771, 0.6121, 0.6525], ["O", "2a", 0.3564, 0.3232, 0.8268], ["O", "2a", 0.4252, 0.749, 0.897]], "relaxed_in": "r²SCAN+rVV10", "starting_structure": "a measured one from the Crystallography Open Database"}, "values": {"sites": {"C1": {"Vzz_1e21_V_per_m2": 0.34, "asymmetry": 0.36}, "C2": {"Vzz_1e21_V_per_m2": -0.27, "asymmetry": 0.89}, "C3": {"Vzz_1e21_V_per_m2": 0.42, "asymmetry": 0.36}, "C4": {"Vzz_1e21_V_per_m2": 0.44, "asymmetry": 0.75}, "C5": {"Vzz_1e21_V_per_m2": 3.76, "asymmetry": 0.17}, "C6": {"Vzz_1e21_V_per_m2": -0.45, "asymmetry": 0.62}, "C7": {"Vzz_1e21_V_per_m2": 0.38, "asymmetry": 0.59}, "C8": {"Vzz_1e21_V_per_m2": 0.59, "asymmetry": 0.66}, "C9": {"Vzz_1e21_V_per_m2": 0.54, "asymmetry": 0.92}, "C10": {"Vzz_1e21_V_per_m2": 3.77, "asymmetry": 0.07}, "H1": {"Vzz_1e21_V_per_m2": 2.84, "asymmetry": 0.02, "isotope": "2H", "quadrupole_coupling_size_MHz": 0.196, "highest_NQR_line_MHz": 0.148}, "H2": {"Vzz_1e21_V_per_m2": 2.8, "asymmetry": 0.03, "isotope": "2H", "quadrupole_coupling_size_MHz": 0.193, "highest_NQR_line_MHz": 0.146}, "H3": {"Vzz_1e21_V_per_m2": 2.84, "asymmetry": 0.02, "isotope": "2H", "quadrupole_coupling_size_MHz": 0.196, "highest_NQR_line_MHz": 0.148}, "H4": {"Vzz_1e21_V_per_m2": 2.8, "asymmetry": 0.03, "isotope": "2H", "quadrupole_coupling_size_MHz": 0.194, "highest_NQR_line_MHz": 0.147}, "H5": {"Vzz_1e21_V_per_m2": 2.72, "asymmetry": 0.02, "isotope": "2H", "quadrupole_coupling_size_MHz": 0.188, "highest_NQR_line_MHz": 0.142}, "H6": {"Vzz_1e21_V_per_m2": 2.72, "asymmetry": 0.08, "isotope": "2H", "quadrupole_coupling_size_MHz": 0.188, "highest_NQR_line_MHz": 0.144}, "H7": {"Vzz_1e21_V_per_m2": 2.79, "asymmetry": 0.02, "isotope": "2H", "quadrupole_coupling_size_MHz": 0.193, "highest_NQR_line_MHz": 0.146}, "H8": {"Vzz_1e21_V_per_m2": 2.8, "asymmetry": 0.01, "isotope": "2H", "quadrupole_coupling_size_MHz": 0.193, "highest_NQR_line_MHz": 0.145}, "H9": {"Vzz_1e21_V_per_m2": 2.63, "asymmetry": 0.08, "isotope": "2H", "quadrupole_coupling_size_MHz": 0.182, "highest_NQR_line_MHz": 0.14}, "H10": {"Vzz_1e21_V_per_m2": 2.82, "asymmetry": 0.02, "isotope": "2H", "quadrupole_coupling_size_MHz": 0.195, "highest_NQR_line_MHz": 0.147}, "H11": {"Vzz_1e21_V_per_m2": 2.69, "asymmetry": 0.01, "isotope": "2H", "quadrupole_coupling_size_MHz": 0.186, "highest_NQR_line_MHz": 0.14}, "H12": {"Vzz_1e21_V_per_m2": 2.67, "asymmetry": 0.01, "isotope": "2H", "quadrupole_coupling_size_MHz": 0.184, "highest_NQR_line_MHz": 0.139}, "H13": {"Vzz_1e21_V_per_m2": 2.76, "asymmetry": 0.0, "isotope": "2H", "quadrupole_coupling_size_MHz": 0.191, "highest_NQR_line_MHz": 0.143}, "H14": {"Vzz_1e21_V_per_m2": 2.7, "asymmetry": 0.01, "isotope": "2H", "quadrupole_coupling_size_MHz": 0.186, "highest_NQR_line_MHz": 0.14}, "H15": {"Vzz_1e21_V_per_m2": 2.74, "asymmetry": 0.02, "isotope": "2H", "quadrupole_coupling_size_MHz": 0.19, "highest_NQR_line_MHz": 0.143}, "H16": {"Vzz_1e21_V_per_m2": 3.25, "asymmetry": 0.15, "isotope": "2H", "quadrupole_coupling_size_MHz": 0.224, "highest_NQR_line_MHz": 0.177}, "H17": {"Vzz_1e21_V_per_m2": 3.03, "asymmetry": 0.18, "isotope": "2H", "quadrupole_coupling_size_MHz": 0.209, "highest_NQR_line_MHz": 0.166}, "H18": {"Vzz_1e21_V_per_m2": 2.78, "asymmetry": 0.01, "isotope": "2H", "quadrupole_coupling_size_MHz": 0.192, "highest_NQR_line_MHz": 0.145}, "H19": {"Vzz_1e21_V_per_m2": 2.57, "asymmetry": 0.06, "isotope": "2H", "quadrupole_coupling_size_MHz": 0.178, "highest_NQR_line_MHz": 0.136}, "H20": {"Vzz_1e21_V_per_m2": 2.71, "asymmetry": 0.02, "isotope": "2H", "quadrupole_coupling_size_MHz": 0.187, "highest_NQR_line_MHz": 0.141}, "O1": {"Vzz_1e21_V_per_m2": -15.8, "asymmetry": 0.96, "Vzz_axis": "at 88° to the line to its nearest atom, an H", "isotope": "17O", "quadrupole_coupling_size_MHz": 9.8, "highest_NQR_line_MHz": 2.61}, "O2": {"Vzz_1e21_V_per_m2": -15.5, "asymmetry": 0.94, "Vzz_axis": "at 86° to the line to its nearest atom, an H", "isotope": "17O", "quadrupole_coupling_size_MHz": 9.59, "highest_NQR_line_MHz": 2.56}}}, "ground_state": {"method": "r²SCAN+rVV10", "program": "dft", "energy_above_hull_meV_per_atom": 84, "magnetic_order": "none"}, "notes_on_the_results": {"notes": ["By Löwdin's projections, O1's p orbital along the axis of Vzz holds 1.92 electrons, and the two across it 1.50 each on average; O2's p orbital along the axis of Vzz holds 1.91 electrons, and the two across it 1.50 each on average. These counts move charge from anions to cations, so they compare only between sites with like neighbours, and to about 0.03 electron. In our tests such counts followed large changes of a gradient, but not always those of about 10%.", "Where the asymmetry is near 1, Vzz's sign and axis say little.", "The remaining notes are on the crystal's structure and ground state.", "Its volume ends 6% smaller than in the measured structure from which it began. The calculation leaves out thermal and zero-point expansion."]}, "run_times": {"this_property": ["r²SCAN+rVV10 single point with electric field gradients (64 atoms, 80 k-points): 23 s on 16 vCPUs (AMD EPYC).", "r²SCAN+rVV10 single point (64 atoms, 80 k-points): 41 s on 16 vCPUs (AMD EPYC).", "Together these used 17 vCPU-minutes."]}}